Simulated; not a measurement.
{"formula": "RaLa2ZnS5", "space_group": "I4/mcm", "property": "orbital make-up of the electronic states", "method": {"name": "r²SCAN+rVV10, with Löwdin's projections of the states", "program": "our DFT code", "known_error": "In our tests on 61 crystals, our DFT code and VASP agreed within 0.05 eV on a centre and 1 point on a share nine times in ten, but another choice of orbitals often changes a share by 10 to 60% of itself, and typically moves a centre by 0.1 eV, or by 0.3 for an early metal's d and 0.7 for a metal's p."}, "notes": ["Our DFT code projects the states on free atoms' orbitals, made orthogonal by Löwdin's method, and our own script averages over energy, so counts and shares are approximate.", "A shell's centre is the mean energy of the middle 80% of its filled states, over all its element's atoms, and its marks are the means around their 10% and 90% points. Its count includes its share of the bonds, so a formally empty shell has one too.", "In our tests against measurement (in arXiv:1505.05245 and arXiv:2007.11150), r²SCAN put the d states of Zn and Cd 1.6 to 3.2 eV too high.", "The shares of the highest filled and the lowest empty state are means over any states that are degenerate with them. Those within 0.3 eV can differ, since a flatter band nearby can outweigh that state.", "The rest of the states lies in shells that aren't named, such as most elements' outer s, or in no orbital, as between the atoms. Most metals' empty p shells aren't projected on, so their neighbours' counts and shares take in part of that weight.", "The empty d shell of Ra is projected on for the shares, and not for the counts.", "The d shells of Ra and La are wide enough to take in part of the neighbours' states, so their weight in the filled states can be too high.", "The f shell of La is empty in the free atom, so its count is mixed in from other states, and its weight in the filled states depends much on the projection.", "r²SCAN puts the empty f levels of La too low, so their share of the lowest empty states can be too high.", "The values leave out spin–orbit coupling.", "The remaining notes are on the crystal's structure and ground state.", "Nearly all the compounds of Ra from which the hull is built are copies of like elements' compounds, so a missing competing phase is likelier than usual.", "The gap in r²SCAN+rVV10 is typically 20 to 30% too narrow, by our tests."], "structure": {"cell": {"a": 8.01, "c": 13.711}, "sites": [["Ra", "4a", 0, 0, 0.25], ["La", "8h", 0.1632, 0.6632, 0], ["Zn", "4b", 0, 0.5, 0.25], ["S", "4c", 0, 0, 0], ["S", "16l", 0.1482, 0.6482, 0.3644]], "relaxed_in": "r²SCAN+rVV10", "starting_structure": "a guess, made by putting other elements into another crystal's structure, with its cell estimated from like compounds, by learned potentials and a fit to DFT's volumes"}, "values": {"filled_shells": {"La 5d": {"electrons_per_atom": 1.8, "centre_eV": null, "lower_mark_eV": null, "upper_mark_eV": -1.1}, "La 4f": {"electrons_per_atom": 0.2, "centre_eV": -1.44, "lower_mark_eV": -4.5, "upper_mark_eV": -0.4}, "Zn 3d": {"electrons_per_atom": 10.0, "centre_eV": -6.38, "lower_mark_eV": -6.4, "upper_mark_eV": -5.8}, "S 3p": {"electrons_per_atom": 5.0, "centre_eV": -1.95, "lower_mark_eV": -4.0, "upper_mark_eV": -0.6}}, "shares_within_0.3_eV_of_the_valence_band_top_percent": {"S 3p": 90, "La 4f": 2, "Ra 6d": 2, "La 5d": 2, "Zn 3d": 1, "the rest": 3}, "shares_within_0.3_eV_of_the_conduction_band_bottom_percent": {"La 5d": 75, "La 4f": 10, "Ra 6d": 3, "S 3p": 3, "the rest": 9}, "shares_of_the_highest_filled_state_percent": {"S 3p": 92, "La 4f": 3, "Zn 3d": 2, "the rest": 2}, "shares_of_the_lowest_empty_state_percent": {"La 5d": 78, "La 4f": 7, "Ra 6d": 4, "S 3p": 1, "the rest": 11}}, "ground_state": {"method": "r²SCAN+rVV10", "program": "our DFT code", "energy_above_hull_meV_per_atom": 0, "magnetic_order": "none"}, "notes_on_the_results": {"notes": ["Part of La 5d lies far down, among the s bands, which pull its lower mark down to −11.8 eV, and can pull its centre too, which comes out at −3.60 eV, so neither is given as a value.", "Energies are from the valence-band top, and states are counted down to −12 eV, or −17 for La 5d, Zn 3d and S 3p. A shell may have gaps between its marks, so its centre is a mean and needn't be a level. Weight in a distant band can pull a mark far out, and the centre too."]}, "run_times": {"this_property": ["Our DFT code, r²SCAN+rVV10 single point with density of states, 2 runs (18 atoms, 4×4×4 k-mesh, 8×8×8 k-mesh for the density of states): 26 to 30 s each on 16 vCPUs (AMD EPYC).", "Of these, the runs added for the analysis of the shells (methods run: r²SCAN+rVV10) used 8.0 vCPU-minutes.", "Of these, the runs added for the analysis of the band edges (methods run: r²SCAN+rVV10) used 6.9 vCPU-minutes.", "A calculation may also rest on runs that weren't added for it."]}}